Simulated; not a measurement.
{"formula": "AgCd2GaS4", "space_group": "Pmn2_1", "property": "core-level shift in X-ray photoemission", "of": {"line": "Cd 3d", "reference": "cadmium, in space group 194"}, "method": {"name": "r²SCAN without spin–orbit coupling, with a core electron taken out of one atom in a supercell of 32 atoms, and the valence electrons relaxed (ΔSCF). Our own script subtracts the reference crystal's result", "program": "VASP 6.6.1, with our DFT code and pydefect 0.10.1 for a charged supercell's images", "known_error": "In our tests on 31 lines of mostly covalent crystals with a gap and no oxygen or halogen, it missed the measured shifts by 0.3 eV on average, usually too high, and by about 0.9 in diamond, AlN and ZnS, while in ionic oxides most shifts were about 1 eV too high."}, "notes": ["The hole leaves the supercell charged. The screening part includes a correction of +0.40 eV for its periodic images, with the electrons' permittivity of 5.6 to 5.8 that our DFT code gives in r²SCAN.", "Counted from the valence band's top, as the known error's measurements of such crystals are too, a shift tells as much of that top as of the atom's charge. Counted from the Fermi level, as most spectra are, the line would lie higher by up to that top's real distance from the conduction band. The top is r²SCAN's, whose error differs between kinds of state, so a small shift between two crystals with unlike tops may be the functional's.", "A positive shift is a higher binding energy than the reference's. The initial-state part is from the level's depth in the ground state, and the screening part is positive where the hole is screened less well than in the reference. Satellites, vibrations and surfaces are left out.", "The level's depth is from the crystal's own cell, and the screening part from two runs of the supercell with the same settings, with the hole and without. There the hole's atom is a species of its own, and the others may have softer PAW files.", "The reference was calculated at its measured structure.", "The remaining notes are on the crystal's structure and ground state.", "r²SCAN puts Cu's and Ag's filled d levels too high, so such a compound's gap is typically 0.6 to 1.1 eV too narrow, and can close."], "values": {"binding_energy_from_the_valence_band_top_eV": 404.35, "binding_energy_shift_eV": -0.85, "initial_state_part_eV": -1.98, "screening_part_eV": 1.13, "counted_from": "the valence band's top", "reference_counted_from": "the Fermi level"}, "structure": {"cell": {"a": 8.178, "b": 6.926, "c": 6.631}, "sites": [["Ag", "2a", 0, 0.1596, 0], ["Cd", "4b", 0.2472, 0.3239, 0.496], ["Ga", "2a", 0, 0.8228, 0.4998], ["S", "2a", 0, 0.1338, 0.6146], ["S", "2a", 0, 0.8201, 0.1557], ["S", "4b", 0.2324, 0.6749, 0.6125]], "relaxed_in": "r²SCAN", "starting_structure": "a measured one from the Crystallography Open Database"}, "ground_state": {"method": "r²SCAN", "program": "our DFT code", "energy_above_hull_meV_per_atom": 0, "magnetic_order": "none"}, "run_times": {"this_property": ["Our DFT code, r²SCAN DFPT permittivity and Born charges with their ground state (16 atoms, 54 k-points, 54-point k-mesh for the density and further k-points of its own for the field's response): 80 s on 16 vCPUs (AMD EPYC).", "pydefect, image-charge correction: 2 s on 4 vCPUs (AMD EPYC).", "Its runs, timed or not, include those on its reference."]}}